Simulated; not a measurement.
{"formula": "BaSiS3", "space_group": "C2/c", "property": "refractive index and optical absorption", "method": {"name": "r²SCAN+rVV10 by independent particles, moved to HSE06's gap, without excitons, local fields, phonons or spin–orbit coupling", "program": "dft", "known_error": "In our tests on 54 crystals with direct gaps over 1.2 eV, it missed the refractive index measured below the gap by 3% on average, while Abbe numbers were about a quarter too high, and absorption near the edge was often only half the measured."}, "notes": ["The onsets share the error of HSE06's gap. In our tests on 150 semiconductors to which it gave 1 to 4 eV, HSE06 missed the measured gap by 0.3 eV on average, and was up to about 1 eV too narrow in ionic ones.", "Coordinates of k are in the reciprocal axes of the conventional cell.", "The remaining notes are on the crystal's structure and ground state.", "The gap in r²SCAN+rVV10 is typically 20 to 30% too narrow, by our tests."], "structure": {"cell": {"a": 15.601, "b": 8.994, "c": 13.532, "beta": 112.8}, "sites": [["Ba", "4c", 0.25, 0.25, 0], ["Ba", "8f", 0.0798, 0.2405, 0.5003], ["Si", "4e", 0, 0.6681, 0.25], ["Si", "8f", 0.1236, 0.039, 0.2515], ["S", "4e", 0, 0.1526, 0.25], ["S", "8f", 0.0492, 0.4372, 0.8977], ["S", "8f", 0.1185, 0.2025, 0.7504], ["S", "8f", 0.1281, 0.0932, 0.1041], ["S", "8f", 0.226, 0.0935, 0.3983]], "relaxed_in": "r²SCAN+rVV10", "starting_structure": "a calculated one from the Alexandria database"}, "values": {"refractive_index_at_long_wavelengths": 2.05, "electronic_permittivity": 4.2, "refractive_index_at_589_nm": 2.12, "refractive_index_at_589_nm_by_polarisation": {"along a": 2.09, "along b": 2.09, "perpendicular to the ab plane": 2.18}, "birefringence_at_long_wavelengths": 0.075, "birefringence_at_589_nm": 0.087, "abbe_number": 21, "onset_of_direct_absorption_at_1_per_μm_eV": 4.11, "onset_above_band_gap_eV": 0.27, "onset_of_direct_absorption_at_10_per_μm_eV": 4.59, "direct_absorption_at_589_nm_per_μm": 0, "efficiency_of_an_ideal_solar_cell_0.5_μm_thick_by_direct_absorption_percent": 0.0}, "ground_state": {"method": "r²SCAN+rVV10", "program": "dft", "energy_above_hull_meV_per_atom": 60, "magnetic_order": "none"}, "notes_on_the_results": {"notes": ["Every transition is moved up by 0.69 eV, which makes the least direct gap 3.93 eV, as in HSE06. The band gap in HSE06 is 3.83 eV, and without phonons nothing is absorbed between the two.", "The transition across r²SCAN+rVV10's least direct gap, at the zone-boundary point k = (1, 0, 0), is weak: its Kane energy 2|p|²/m is 0.05 eV, as a mean over polarisations. The first transition at that point whose mean Kane energy is 1 eV or more lies 0.83 eV higher.", "Some polarisation reaches 1 per μm at 4.06 eV, and at 4.15 eV all of them do, a spread of 0.09 eV. The first polarisation lies along b and the last at 12° from a, 90° apart.", "Up to 11 eV, the mean ε₂, smoothed, has peaks of 7.1 at 6.8 eV, 7.7 at 7.7 eV, 6.4 at 8.5 eV and 5.5 at 9.8 eV."]}, "run_times": {"this_property": ["HSE06 single point with band energies (30 atoms, 9 k-points, bands at 7 k-points): 57 s on 32 vCPUs (AMD EPYC).", "r²SCAN+rVV10 single point with independent-particle optics, 2 runs (30 atoms, 24 k-points): 47 s (1 k-point for the optics, 95 empty bands) and 19 min (184 empty bands) on 16 vCPUs (AMD EPYC).", "Together these used 5.7 vCPU-hours."]}}